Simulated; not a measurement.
{"series": "Thermal ALD on Rh(100) from Rh(acac)3", "what_changes": "the co-reactant", "about": "These values are gathered from the members' own records, and the series may have further members that aren't given here. A pair of members is compared in the methods that have both. The methods disagree on it if two put it in opposite orders, each by more than any stated margin, and it's otherwise too close to tell if one is within that margin. Signs are counted likewise. A percentage is null where the mean size is within the margin. Agreement between methods doesn't show that they're right.", "quantities": [{"quantity": "the lowest temperature at which the film grows, limited or not, in K", "methods_and_checks": ["Our own mean-field simulations of thermal ALD on one face of the film, every 25 °C from 50 to 650 °C, with rate constants from plane-wave DFT: rev-vdW-DF2's structures and vibrations, and each functional's single points. Doses are 10 Pa of the precursor for 2 s and 100 Pa of each co-reactant for 10 s. optB88-vdW is close kin to rev-vdW-DF2, and RPBE has no dispersion, which can give a molecule a false barrier to landing. The model has only the film's own surface and buries free carbon only where a quantity says so, so it can miss the decomposition that ends a real window. It assumes that by-products never return, so that an uphill cycle can run, that a dose of Si or B limits itself, and that just one layer of a compound film can react in a cycle, and mixes freely. It also assumes that H and a co-reactant's own species don't crowd the precursor's, though in DFT's layers they do. Many windows rest on that, so a note gives rev-vdW-DF2's value with shared crowding where it differs. Each cycle has its own list of steps, whose choice can change a carbon-bearing precursor's growth hundreds of times, and decide whether there is any. A full layer can jam, since a step's products need their whole size in it, which can give a false lack of growth. Growth can be very sensitive to those sizes: making one residue 7% smaller cut one cycle's a hundredfold, and giving fragments that differ only in H their own sizes, in place of one, moved some onsets by over 200 K, in several functionals alike. Growth counts as the film's where it's near its composition, the precursor doesn't go on depositing with its residues, and no one foreign solid stays favoured, with over one atom a nm² of its foreign elements on the face, through all the doses (in unlimited growth, the precursor's) of the last cycle, or of most of the last ones where they swing. One usually is after some dose, so a real film may be impure. Growth doesn't count as self-limited where a longer dose of the precursor, or of a co-reactant with Al or Zn, was found to raise the deposit steeply, to several layers. All four functionals put every checked deposition from a halide, a carbonyl or RuO4 too far uphill, by about half of its enthalpy's mean size, so a lack of growth, or etching, may be false even where they agree. This model missed our pass mark against published processes (70% of each outcome right, and temperatures within 50 K, better than guessing their median and 75% in order). So did an earlier version, whose cases guided its changes. It ran at its own doses, on flat faces, and is fitted to no case, but wasn't built blind to any. Growth counted, self-limited or not, at any temperature that the paper tried, unless one foreign solid stayed favoured. The figures are rev-vdW-DF2's. Its new cases are too few for a pass. Of 6 processes that grew the metal, it grew it in 3, but all of those are just old cases with one more dose. In 6 that grew an oxide or a nitride, it grew no metal, but nothing else either. For 7 precursors, its temperatures of decomposition were a mean 219 K from the published ones (42% of the absolute temperature; +162 K with its sign), or 120 K (23%; +40 K) if their carbon can become graphite, against 85 K for guessing their median. Many of the published ones are only upper bounds, and one is disputed. On the old cases, which are no test of the changes, it grew the metal in 19 of the 24 that did (RPBE in 4, and rev-vdW-DF2 in 2 if every adsorbate crowds every other), and wrongly in 3 of the 11 that didn't. It was off by 78 K (16%; +58 K) in 18 lowest reported temperatures of growth, against 47 K for guessing, and by 267 K (50%; +255 K) in 8 of decomposition, or 126 K (24%; +37 K) with graphite, against 86 K. Temperatures outside 50 to 650 °C count as those ends, and without graphite 9 of the 15 precursors didn't decompose below 650 °C. Most of the processes that grew the metal burn the ligands of Ru, Rh or Ir, and none confirms the model's growth from a chloride, or of a silicide or an aluminide. The model also missed our pass mark on published processes for Co, Cu, Ni, Pt, W and four nitrides, with no silicide or aluminide among them. They were listed beforehand, but the model was then changed after runs on closely related cycles, and a few weren't calculated. In rev-vdW-DF2 it grew the metal in 13 of 15 that did (7 if every adsorbate crowds every other, and 4 in RPBE), though two of those were only a Cu precursor's own decomposition. The count stayed at 13 until more of nitrogen's steps were added, which made it 14, but that came after these results had been seen, so the gain is no test. It grew the metal in just 2 of 12 more that had been set aside as poorer tests. It grew a conducting nitride in 2 of 10 that did, and only from 450 °C. Of 28 that gave an oxide, another nitride or nothing, it wrongly grew the conductor in 11 (4 with that crowding), and nothing in 14. With O₂ or O₃ as the only co-reactant, all 12 processes of Co, Cu, Ni and W really gave oxides, but it gave the metal in 7. It was off by a mean 122 K (23% of the absolute temperature; +89 K with its sign) in 11 lowest reported temperatures of growth, most of all on the nitrides, against 79 K for guessing their median. In 11 temperatures of decomposition, many only bounds and none on Cu or Ni, it was off by 264 K (51%; +264 K), or 135 K (26%; +84 K) with graphite, against 66 K. Those figures count as 650 °C the 2 that didn't grow below that, and the 7 that didn't decompose (1 with graphite)."], "members": [{"member": "Al(CH3)3", "note": "None up to 923 K in rev-vdW-DF2, r²SCAN+rVV10, optB88-vdW and RPBE. The precursor's carbon has no sink in the model's main runs, so any that stays shuts the face, and limits the growth by assumption. A lack of deposition by the precursor alone, or a window's upper end, is therefore no sign that it's stable. In the other limit, if its carbon can also become graphite with no barrier, which may be too easy, the precursor alone first goes on depositing at 225 °C in rev-vdW-DF2. Only bare C atoms and chains become graphite, so any other fragments can jam the face, and delay that by over 100 K. Near or below the simulated amounts of C*, DFT's layers rebuild the face or react, so their saturation is unsure, and a real face may go on reacting."}, {"member": "B2H6", "note": "None up to 923 K in rev-vdW-DF2, r²SCAN+rVV10, optB88-vdW and RPBE. The precursor's carbon has no sink in the model's main runs, so any that stays shuts the face, and limits the growth by assumption. A lack of deposition by the precursor alone, or a window's upper end, is therefore no sign that it's stable. In the other limit, if its carbon can also become graphite with no barrier, which may be too easy, the precursor alone first goes on depositing at 225 °C in rev-vdW-DF2. Only bare C atoms and chains become graphite, so any other fragments can jam the face, and delay that by over 100 K. Near or below the simulated amounts of B*, DFT's layers rebuild the face or react, so their saturation is unsure, and a real face may go on reacting."}, {"member": "CH3OH", "note": "None up to 923 K in rev-vdW-DF2, r²SCAN+rVV10, optB88-vdW and RPBE. The precursor's carbon has no sink in the model's main runs, so any that stays shuts the face, and limits the growth by assumption. A lack of deposition by the precursor alone, or a window's upper end, is therefore no sign that it's stable. In the other limit, if its carbon can also become graphite with no barrier, which may be too easy, the precursor alone first goes on depositing at 225 °C in rev-vdW-DF2. Only bare C atoms and chains become graphite, so any other fragments can jam the face, and delay that by over 100 K."}, {"member": "H2", "note": "None up to 923 K in rev-vdW-DF2, optB88-vdW and RPBE. The cycles already deposit from 448 K in optB88-vdW (solid C), and only the favouring of that solid keeps this from counting. How much of it would form wasn't calculated. The precursor's carbon has no sink in the model's main runs, so any that stays shuts the face, and limits the growth by assumption. A lack of deposition by the precursor alone, or a window's upper end, is therefore no sign that it's stable. In the other limit, if its carbon can also become graphite with no barrier, which may be too easy, the precursor alone first goes on depositing at 225 °C in rev-vdW-DF2. Only bare C atoms and chains become graphite, so any other fragments can jam the face, and delay that by over 100 K.", "r²SCAN+rVV10": 498.0}, {"member": "H2O", "note": "None up to 923 K in RPBE. With shared crowding, 848 K. The cycles already deposit from 423 K in optB88-vdW (solid C), and only the favouring of that solid keeps this from counting. How much of it would form wasn't calculated. At 325 °C rev-vdW-DF2 favours solid C after Rh(acac)3, by 0.66 eV an atom. The model keeps such atoms on top, for another dose to remove, so a real film may be less pure, or that solid. The precursor's carbon has no sink in the model's main runs, so any that stays shuts the face, and limits the growth by assumption. A lack of deposition by the precursor alone, or a window's upper end, is therefore no sign that it's stable. In the other limit, if its carbon can also become graphite with no barrier, which may be too easy, the precursor alone first goes on depositing at 225 °C in rev-vdW-DF2. Only bare C atoms and chains become graphite, so any other fragments can jam the face, and delay that by over 100 K. Near or below the simulated amounts of O*, DFT's layers rebuild the face or react, so their saturation is unsure, and a real face may go on reacting.", "rev-vdW-DF2": 498.0, "r²SCAN+rVV10": 523.0, "optB88-vdW": 473.0}, {"member": "HCOOH", "note": "None up to 923 K in RPBE. With shared crowding, 648 K. The cycles already deposit from 623 K in rev-vdW-DF2 (solid C), 648 K in r²SCAN+rVV10 (solid C) and 598 K in optB88-vdW (solid C), and only the favouring of that solid keeps this from counting. How much of it would form wasn't calculated. At 400 °C rev-vdW-DF2 favours solid C after Rh(acac)3, by 0.28 eV an atom. The model keeps such atoms on top, for another dose to remove, so a real film may be less pure, or that solid. The precursor's carbon has no sink in the model's main runs, so any that stays shuts the face, and limits the growth by assumption. A lack of deposition by the precursor alone, or a window's upper end, is therefore no sign that it's stable. In the other limit, if its carbon can also become graphite with no barrier, which may be too easy, the precursor alone first goes on depositing at 225 °C in rev-vdW-DF2. Only bare C atoms and chains become graphite, so any other fragments can jam the face, and delay that by over 100 K.", "rev-vdW-DF2": 673.0, "r²SCAN+rVV10": 723.0, "optB88-vdW": 648.0}, {"member": "N2H4", "note": "None up to 923 K in RPBE. With shared crowding, 748 K. The cycles already deposit from 648 K in optB88-vdW (solid C), and only the favouring of that solid keeps this from counting. How much of it would form wasn't calculated. At 400 °C rev-vdW-DF2 favours solid C after Rh(acac)3, by 0.28 eV an atom. The model keeps such atoms on top, for another dose to remove, so a real film may be less pure, or that solid. The precursor's carbon has no sink in the model's main runs, so any that stays shuts the face, and limits the growth by assumption. A lack of deposition by the precursor alone, or a window's upper end, is therefore no sign that it's stable. In the other limit, if its carbon can also become graphite with no barrier, which may be too easy, the precursor alone first goes on depositing at 225 °C in rev-vdW-DF2. Only bare C atoms and chains become graphite, so any other fragments can jam the face, and delay that by over 100 K.", "rev-vdW-DF2": 648.0, "r²SCAN+rVV10": 698.0, "optB88-vdW": 698.0}, {"member": "NH3", "note": "None up to 923 K in RPBE. With shared crowding, 798 K. The cycles already deposit from 748 K in optB88-vdW (solid C), and only the favouring of that solid keeps this from counting. How much of it would form wasn't calculated. At 450 °C rev-vdW-DF2 favours solid C after Rh(acac)3, by 0.27 eV an atom. The model keeps such atoms on top, for another dose to remove, so a real film may be less pure, or that solid. The precursor's carbon has no sink in the model's main runs, so any that stays shuts the face, and limits the growth by assumption. A lack of deposition by the precursor alone, or a window's upper end, is therefore no sign that it's stable. In the other limit, if its carbon can also become graphite with no barrier, which may be too easy, the precursor alone first goes on depositing at 225 °C in rev-vdW-DF2. Only bare C atoms and chains become graphite, so any other fragments can jam the face, and delay that by over 100 K. Near or below the simulated amounts of N*, DFT's layers rebuild the face or react, so their saturation is unsure, and a real face may go on reacting.", "rev-vdW-DF2": 723.0, "r²SCAN+rVV10": 773.0, "optB88-vdW": 773.0}, {"member": "O2", "note": "None up to 923 K in RPBE. With shared crowding, 848 K. The cycles already deposit from 398 K in rev-vdW-DF2 (solid RhO2), and only the favouring of that solid keeps this from counting. How much of it would form wasn't calculated. At 275 °C rev-vdW-DF2 favours solid C after Rh(acac)3, by 0.67 eV an atom; and RhO2 after O2, by 0.46 eV an atom. The model keeps such atoms on top, for another dose to remove, so a real film may be less pure, or that solid. The precursor's carbon has no sink in the model's main runs, so any that stays shuts the face, and limits the growth by assumption. A lack of deposition by the precursor alone, or a window's upper end, is therefore no sign that it's stable. In the other limit, if its carbon can also become graphite with no barrier, which may be too easy, the precursor alone first goes on depositing at 225 °C in rev-vdW-DF2. Only bare C atoms and chains become graphite, so any other fragments can jam the face, and delay that by over 100 K. RhO2 leaves as fast as its vapour pressure in the model allows at 350 to 425 °C in RPBE. That rate is an upper bound, and the pressure can be several powers of ten off, so any etching, onset or end of growth there is unsure. Up to 400 °C the film is etched as RhO2 in only some functionals (375 to 400 °C in RPBE), so that may be their error. At 375 °C that gas's vapour pressure is about 1e-17 Pa in rev-vdW-DF2, 1e-23 Pa in r²SCAN+rVV10, 1e-18 Pa in optB88-vdW and 1e-5 Pa in RPBE. Near or below the simulated amounts of O*, DFT's layers rebuild the face or react, so their saturation is unsure, and a real face may go on reacting.", "rev-vdW-DF2": 423.0, "r²SCAN+rVV10": 423.0, "optB88-vdW": 423.0}, {"member": "O2 and then H2", "note": "None up to 923 K in RPBE. At 250 °C rev-vdW-DF2 favours solid C after Rh(acac)3, by 0.67 eV an atom; and RhO2 after O2, by 0.48 eV an atom. The model keeps such atoms on top, for another dose to remove, so a real film may be less pure, or that solid. The precursor's carbon has no sink in the model's main runs, so any that stays shuts the face, and limits the growth by assumption. A lack of deposition by the precursor alone, or a window's upper end, is therefore no sign that it's stable. In the other limit, if its carbon can also become graphite with no barrier, which may be too easy, the precursor alone first goes on depositing at 225 °C in rev-vdW-DF2. Only bare C atoms and chains become graphite, so any other fragments can jam the face, and delay that by over 100 K. RhO2 leaves as fast as its vapour pressure in the model allows at 350 to 425 °C in RPBE. That rate is an upper bound, and the pressure can be several powers of ten off, so any etching, onset or end of growth there is unsure. At 100 °C in rev-vdW-DF2; 125 °C in optB88-vdW the cycles don't settle, but swing, and their mean is given. Such swings need the model's uniform layer, and may not be real. Up to 400 °C the film is etched as RhO2 in only some functionals (375 to 400 °C in RPBE), so that may be their error. At 375 °C that gas's vapour pressure is about 1e-17 Pa in rev-vdW-DF2, 1e-23 Pa in r²SCAN+rVV10, 1e-18 Pa in optB88-vdW and 1e-5 Pa in RPBE. Near or below the simulated amounts of O*, DFT's layers rebuild the face or react, so their saturation is unsure, and a real face may go on reacting.", "rev-vdW-DF2": 348.0, "r²SCAN+rVV10": 348.0, "optB88-vdW": 348.0}, {"member": "O3", "note": "None up to 923 K in RPBE. With shared crowding, 848 K. The cycles already deposit from 398 K in rev-vdW-DF2 (solid RhO2), and only the favouring of that solid keeps this from counting. How much of it would form wasn't calculated. At 275 °C rev-vdW-DF2 favours solid C after Rh(acac)3, by 0.67 eV an atom; and RhO2 after O3, by 0.46 eV an atom. The model keeps such atoms on top, for another dose to remove, so a real film may be less pure, or that solid. The precursor's carbon has no sink in the model's main runs, so any that stays shuts the face, and limits the growth by assumption. A lack of deposition by the precursor alone, or a window's upper end, is therefore no sign that it's stable. In the other limit, if its carbon can also become graphite with no barrier, which may be too easy, the precursor alone first goes on depositing at 225 °C in rev-vdW-DF2. Only bare C atoms and chains become graphite, so any other fragments can jam the face, and delay that by over 100 K. RhO2 leaves as fast as its vapour pressure in the model allows at 350 to 450 °C in RPBE. That rate is an upper bound, and the pressure can be several powers of ten off, so any etching, onset or end of growth there is unsure. Up to 400 °C the film is etched as RhO2 in only some functionals (375 to 400 °C in RPBE), so that may be their error. At 375 °C that gas's vapour pressure is about 1e-17 Pa in rev-vdW-DF2, 1e-23 Pa in r²SCAN+rVV10, 1e-18 Pa in optB88-vdW and 1e-5 Pa in RPBE. Near or below the simulated amounts of O*, DFT's layers rebuild the face or react, so their saturation is unsure, and a real face may go on reacting.", "rev-vdW-DF2": 423.0, "r²SCAN+rVV10": 423.0, "optB88-vdW": 423.0}, {"member": "O3 and then H2", "note": "None up to 923 K in RPBE. At 250 °C rev-vdW-DF2 favours solid C after Rh(acac)3, by 0.67 eV an atom; and RhO2 after O3, by 0.48 eV an atom. The model keeps such atoms on top, for another dose to remove, so a real film may be less pure, or that solid. The precursor's carbon has no sink in the model's main runs, so any that stays shuts the face, and limits the growth by assumption. A lack of deposition by the precursor alone, or a window's upper end, is therefore no sign that it's stable. In the other limit, if its carbon can also become graphite with no barrier, which may be too easy, the precursor alone first goes on depositing at 225 °C in rev-vdW-DF2. Only bare C atoms and chains become graphite, so any other fragments can jam the face, and delay that by over 100 K. RhO2 leaves as fast as its vapour pressure in the model allows at 350 to 450 °C in RPBE. That rate is an upper bound, and the pressure can be several powers of ten off, so any etching, onset or end of growth there is unsure. At 100 °C in rev-vdW-DF2; 125 °C in optB88-vdW the cycles don't settle, but swing, and their mean is given. Such swings need the model's uniform layer, and may not be real. Up to 400 °C the film is etched as RhO2 in only some functionals (375 to 400 °C in RPBE), so that may be their error. At 375 °C that gas's vapour pressure is about 1e-17 Pa in rev-vdW-DF2, 1e-23 Pa in r²SCAN+rVV10, 1e-18 Pa in optB88-vdW and 1e-5 Pa in RPBE. Near or below the simulated amounts of O*, DFT's layers rebuild the face or react, so their saturation is unsure, and a real face may go on reacting.", "rev-vdW-DF2": 348.0, "r²SCAN+rVV10": 348.0, "optB88-vdW": 348.0}, {"member": "Si2H6", "note": "None up to 923 K in rev-vdW-DF2, r²SCAN+rVV10, optB88-vdW and RPBE. The precursor's carbon has no sink in the model's main runs, so any that stays shuts the face, and limits the growth by assumption. A lack of deposition by the precursor alone, or a window's upper end, is therefore no sign that it's stable. In the other limit, if its carbon can also become graphite with no barrier, which may be too easy, the precursor alone first goes on depositing at 225 °C in rev-vdW-DF2. Only bare C atoms and chains become graphite, so any other fragments can jam the face, and delay that by over 100 K."}, {"member": "SiH4", "note": "None up to 923 K in rev-vdW-DF2, r²SCAN+rVV10, optB88-vdW and RPBE. The precursor's carbon has no sink in the model's main runs, so any that stays shuts the face, and limits the growth by assumption. A lack of deposition by the precursor alone, or a window's upper end, is therefore no sign that it's stable. In the other limit, if its carbon can also become graphite with no barrier, which may be too easy, the precursor alone first goes on depositing at 225 °C in rev-vdW-DF2. Only bare C atoms and chains become graphite, so any other fragments can jam the face, and delay that by over 100 K."}], "agreement": {"margin": 25.0, "all methods": {"on_each_member's_sign": {"agree": 8, "disagree": 0}, "on_each_pair's_order": {"agree": 25, "disagree": 0, "too_close_to_tell": 3}}, "rev-vdW-DF2 against r²SCAN+rVV10": {"on_each_member's_sign": {"agree": 8, "disagree": 0}, "on_each_pair's_order": {"agree": 25, "disagree": 0, "too_close_to_tell": 3}, "mean_difference": -21.9, "mean_absolute_difference_as_percent_of_the_mean_size": 4.1, "mean_absolute_difference_in_changes_between_members_as_percent_of_their_mean_size": 13.4}, "optB88-vdW against r²SCAN+rVV10": {"on_each_member's_sign": {"agree": 8, "disagree": 0}, "on_each_pair's_order": {"agree": 25, "disagree": 0, "too_close_to_tell": 3}, "mean_difference": -15.6, "mean_absolute_difference_as_percent_of_the_mean_size": 2.9, "mean_absolute_difference_in_changes_between_members_as_percent_of_their_mean_size": 13.4}}}, {"quantity": "the width of the film's window of self-limited growth up to 400 °C, in K (25 for each temperature in it)", "methods_and_checks": ["Our own mean-field simulations of thermal ALD on one face of the film, every 25 °C from 50 to 650 °C, with rate constants from plane-wave DFT: rev-vdW-DF2's structures and vibrations, and each functional's single points. Doses are 10 Pa of the precursor for 2 s and 100 Pa of each co-reactant for 10 s. optB88-vdW is close kin to rev-vdW-DF2, and RPBE has no dispersion, which can give a molecule a false barrier to landing. The model has only the film's own surface and buries free carbon only where a quantity says so, so it can miss the decomposition that ends a real window. It assumes that by-products never return, so that an uphill cycle can run, that a dose of Si or B limits itself, and that just one layer of a compound film can react in a cycle, and mixes freely. It also assumes that H and a co-reactant's own species don't crowd the precursor's, though in DFT's layers they do. Many windows rest on that, so a note gives rev-vdW-DF2's value with shared crowding where it differs. Each cycle has its own list of steps, whose choice can change a carbon-bearing precursor's growth hundreds of times, and decide whether there is any. A full layer can jam, since a step's products need their whole size in it, which can give a false lack of growth. Growth can be very sensitive to those sizes: making one residue 7% smaller cut one cycle's a hundredfold, and giving fragments that differ only in H their own sizes, in place of one, moved some onsets by over 200 K, in several functionals alike. Growth counts as the film's where it's near its composition, the precursor doesn't go on depositing with its residues, and no one foreign solid stays favoured, with over one atom a nm² of its foreign elements on the face, through all the doses (in unlimited growth, the precursor's) of the last cycle, or of most of the last ones where they swing. One usually is after some dose, so a real film may be impure. Growth doesn't count as self-limited where a longer dose of the precursor, or of a co-reactant with Al or Zn, was found to raise the deposit steeply, to several layers. All four functionals put every checked deposition from a halide, a carbonyl or RuO4 too far uphill, by about half of its enthalpy's mean size, so a lack of growth, or etching, may be false even where they agree. This model missed our pass mark against published processes (70% of each outcome right, and temperatures within 50 K, better than guessing their median and 75% in order). So did an earlier version, whose cases guided its changes. It ran at its own doses, on flat faces, and is fitted to no case, but wasn't built blind to any. Growth counted, self-limited or not, at any temperature that the paper tried, unless one foreign solid stayed favoured. The figures are rev-vdW-DF2's. Its new cases are too few for a pass. Of 6 processes that grew the metal, it grew it in 3, but all of those are just old cases with one more dose. In 6 that grew an oxide or a nitride, it grew no metal, but nothing else either. For 7 precursors, its temperatures of decomposition were a mean 219 K from the published ones (42% of the absolute temperature; +162 K with its sign), or 120 K (23%; +40 K) if their carbon can become graphite, against 85 K for guessing their median. Many of the published ones are only upper bounds, and one is disputed. On the old cases, which are no test of the changes, it grew the metal in 19 of the 24 that did (RPBE in 4, and rev-vdW-DF2 in 2 if every adsorbate crowds every other), and wrongly in 3 of the 11 that didn't. It was off by 78 K (16%; +58 K) in 18 lowest reported temperatures of growth, against 47 K for guessing, and by 267 K (50%; +255 K) in 8 of decomposition, or 126 K (24%; +37 K) with graphite, against 86 K. Temperatures outside 50 to 650 °C count as those ends, and without graphite 9 of the 15 precursors didn't decompose below 650 °C. Most of the processes that grew the metal burn the ligands of Ru, Rh or Ir, and none confirms the model's growth from a chloride, or of a silicide or an aluminide. The model also missed our pass mark on published processes for Co, Cu, Ni, Pt, W and four nitrides, with no silicide or aluminide among them. They were listed beforehand, but the model was then changed after runs on closely related cycles, and a few weren't calculated. In rev-vdW-DF2 it grew the metal in 13 of 15 that did (7 if every adsorbate crowds every other, and 4 in RPBE), though two of those were only a Cu precursor's own decomposition. The count stayed at 13 until more of nitrogen's steps were added, which made it 14, but that came after these results had been seen, so the gain is no test. It grew the metal in just 2 of 12 more that had been set aside as poorer tests. It grew a conducting nitride in 2 of 10 that did, and only from 450 °C. Of 28 that gave an oxide, another nitride or nothing, it wrongly grew the conductor in 11 (4 with that crowding), and nothing in 14. With O₂ or O₃ as the only co-reactant, all 12 processes of Co, Cu, Ni and W really gave oxides, but it gave the metal in 7. It was off by a mean 122 K (23% of the absolute temperature; +89 K with its sign) in 11 lowest reported temperatures of growth, most of all on the nitrides, against 79 K for guessing their median. In 11 temperatures of decomposition, many only bounds and none on Cu or Ni, it was off by 264 K (51%; +264 K), or 135 K (26%; +84 K) with graphite, against 66 K. Those figures count as 650 °C the 2 that didn't grow below that, and the 7 that didn't decompose (1 with graphite)."], "members": [{"member": "Al(CH3)3", "note": "The precursor's carbon has no sink in the model's main runs, so any that stays shuts the face, and limits the growth by assumption. A lack of deposition by the precursor alone, or a window's upper end, is therefore no sign that it's stable. In the other limit, if its carbon can also become graphite with no barrier, which may be too easy, the precursor alone first goes on depositing at 225 °C in rev-vdW-DF2. Only bare C atoms and chains become graphite, so any other fragments can jam the face, and delay that by over 100 K. Near or below the simulated amounts of C*, DFT's layers rebuild the face or react, so their saturation is unsure, and a real face may go on reacting.", "rev-vdW-DF2": 0.0, "r²SCAN+rVV10": 0.0, "optB88-vdW": 0.0, "RPBE": 0.0}, {"member": "B2H6", "note": "The precursor's carbon has no sink in the model's main runs, so any that stays shuts the face, and limits the growth by assumption. A lack of deposition by the precursor alone, or a window's upper end, is therefore no sign that it's stable. In the other limit, if its carbon can also become graphite with no barrier, which may be too easy, the precursor alone first goes on depositing at 225 °C in rev-vdW-DF2. Only bare C atoms and chains become graphite, so any other fragments can jam the face, and delay that by over 100 K. Near or below the simulated amounts of B*, DFT's layers rebuild the face or react, so their saturation is unsure, and a real face may go on reacting.", "rev-vdW-DF2": 0.0, "r²SCAN+rVV10": 0.0, "optB88-vdW": 0.0, "RPBE": 0.0}, {"member": "CH3OH", "note": "The precursor's carbon has no sink in the model's main runs, so any that stays shuts the face, and limits the growth by assumption. A lack of deposition by the precursor alone, or a window's upper end, is therefore no sign that it's stable. In the other limit, if its carbon can also become graphite with no barrier, which may be too easy, the precursor alone first goes on depositing at 225 °C in rev-vdW-DF2. Only bare C atoms and chains become graphite, so any other fragments can jam the face, and delay that by over 100 K.", "rev-vdW-DF2": 0.0, "r²SCAN+rVV10": 0.0, "optB88-vdW": 0.0, "RPBE": 0.0}, {"member": "H2", "note": "The precursor's carbon has no sink in the model's main runs, so any that stays shuts the face, and limits the growth by assumption. A lack of deposition by the precursor alone, or a window's upper end, is therefore no sign that it's stable. In the other limit, if its carbon can also become graphite with no barrier, which may be too easy, the precursor alone first goes on depositing at 225 °C in rev-vdW-DF2. Only bare C atoms and chains become graphite, so any other fragments can jam the face, and delay that by over 100 K.", "rev-vdW-DF2": 0.0, "r²SCAN+rVV10": 200.0, "optB88-vdW": 0.0, "RPBE": 0.0}, {"member": "H2O", "note": "With shared crowding, 0 K. The precursor's own deposition leaves 0 K of rev-vdW-DF2's window if its carbon can also become graphite with no barrier. At 325 °C rev-vdW-DF2 favours solid C after Rh(acac)3, by 0.66 eV an atom. The model keeps such atoms on top, for another dose to remove, so a real film may be less pure, or that solid. The precursor's carbon has no sink in the model's main runs, so any that stays shuts the face, and limits the growth by assumption. A lack of deposition by the precursor alone, or a window's upper end, is therefore no sign that it's stable. In the other limit, if its carbon can also become graphite with no barrier, which may be too easy, the precursor alone first goes on depositing at 225 °C in rev-vdW-DF2. Only bare C atoms and chains become graphite, so any other fragments can jam the face, and delay that by over 100 K. Near or below the simulated amounts of O*, DFT's layers rebuild the face or react, so their saturation is unsure, and a real face may go on reacting.", "rev-vdW-DF2": 200.0, "r²SCAN+rVV10": 175.0, "optB88-vdW": 225.0, "RPBE": 0.0}, {"member": "HCOOH", "note": "With shared crowding, 50 K. The precursor's own deposition leaves 0 K of rev-vdW-DF2's window if its carbon can also become graphite with no barrier. At 400 °C rev-vdW-DF2 favours solid C after Rh(acac)3, by 0.28 eV an atom. The model keeps such atoms on top, for another dose to remove, so a real film may be less pure, or that solid. The precursor's carbon has no sink in the model's main runs, so any that stays shuts the face, and limits the growth by assumption. A lack of deposition by the precursor alone, or a window's upper end, is therefore no sign that it's stable. In the other limit, if its carbon can also become graphite with no barrier, which may be too easy, the precursor alone first goes on depositing at 225 °C in rev-vdW-DF2. Only bare C atoms and chains become graphite, so any other fragments can jam the face, and delay that by over 100 K.", "rev-vdW-DF2": 25.0, "r²SCAN+rVV10": 0.0, "optB88-vdW": 50.0, "RPBE": 0.0}, {"member": "N2H4", "note": "With shared crowding, 0 K. The precursor's own deposition leaves 0 K of rev-vdW-DF2's window if its carbon can also become graphite with no barrier. At 400 °C rev-vdW-DF2 favours solid C after Rh(acac)3, by 0.28 eV an atom. The model keeps such atoms on top, for another dose to remove, so a real film may be less pure, or that solid. The precursor's carbon has no sink in the model's main runs, so any that stays shuts the face, and limits the growth by assumption. A lack of deposition by the precursor alone, or a window's upper end, is therefore no sign that it's stable. In the other limit, if its carbon can also become graphite with no barrier, which may be too easy, the precursor alone first goes on depositing at 225 °C in rev-vdW-DF2. Only bare C atoms and chains become graphite, so any other fragments can jam the face, and delay that by over 100 K.", "rev-vdW-DF2": 50.0, "r²SCAN+rVV10": 0.0, "optB88-vdW": 0.0, "RPBE": 0.0}, {"member": "NH3", "note": "The precursor's carbon has no sink in the model's main runs, so any that stays shuts the face, and limits the growth by assumption. A lack of deposition by the precursor alone, or a window's upper end, is therefore no sign that it's stable. In the other limit, if its carbon can also become graphite with no barrier, which may be too easy, the precursor alone first goes on depositing at 225 °C in rev-vdW-DF2. Only bare C atoms and chains become graphite, so any other fragments can jam the face, and delay that by over 100 K. Near or below the simulated amounts of N*, DFT's layers rebuild the face or react, so their saturation is unsure, and a real face may go on reacting.", "rev-vdW-DF2": 0.0, "r²SCAN+rVV10": 0.0, "optB88-vdW": 0.0, "RPBE": 0.0}, {"member": "O2", "note": "With shared crowding, 0 K. The precursor's own deposition leaves 75 K of rev-vdW-DF2's window if its carbon can also become graphite with no barrier. At 275 °C rev-vdW-DF2 favours solid C after Rh(acac)3, by 0.67 eV an atom; and RhO2 after O2, by 0.46 eV an atom. The model keeps such atoms on top, for another dose to remove, so a real film may be less pure, or that solid. The precursor's carbon has no sink in the model's main runs, so any that stays shuts the face, and limits the growth by assumption. A lack of deposition by the precursor alone, or a window's upper end, is therefore no sign that it's stable. In the other limit, if its carbon can also become graphite with no barrier, which may be too easy, the precursor alone first goes on depositing at 225 °C in rev-vdW-DF2. Only bare C atoms and chains become graphite, so any other fragments can jam the face, and delay that by over 100 K. RhO2 leaves as fast as its vapour pressure in the model allows at 350 to 425 °C in RPBE. That rate is an upper bound, and the pressure can be several powers of ten off, so any etching, onset or end of growth there is unsure. Up to 400 °C the film is etched as RhO2 in only some functionals (375 to 400 °C in RPBE), so that may be their error. At 375 °C that gas's vapour pressure is about 1e-17 Pa in rev-vdW-DF2, 1e-23 Pa in r²SCAN+rVV10, 1e-18 Pa in optB88-vdW and 1e-5 Pa in RPBE. Near or below the simulated amounts of O*, DFT's layers rebuild the face or react, so their saturation is unsure, and a real face may go on reacting.", "rev-vdW-DF2": 275.0, "r²SCAN+rVV10": 275.0, "optB88-vdW": 275.0, "RPBE": 0.0}, {"member": "O2 and then H2", "note": "The precursor's own deposition leaves 150 K of rev-vdW-DF2's window if its carbon can also become graphite with no barrier. At 250 °C rev-vdW-DF2 favours solid C after Rh(acac)3, by 0.67 eV an atom; and RhO2 after O2, by 0.48 eV an atom. The model keeps such atoms on top, for another dose to remove, so a real film may be less pure, or that solid. The precursor's carbon has no sink in the model's main runs, so any that stays shuts the face, and limits the growth by assumption. A lack of deposition by the precursor alone, or a window's upper end, is therefore no sign that it's stable. In the other limit, if its carbon can also become graphite with no barrier, which may be too easy, the precursor alone first goes on depositing at 225 °C in rev-vdW-DF2. Only bare C atoms and chains become graphite, so any other fragments can jam the face, and delay that by over 100 K. RhO2 leaves as fast as its vapour pressure in the model allows at 350 to 425 °C in RPBE. That rate is an upper bound, and the pressure can be several powers of ten off, so any etching, onset or end of growth there is unsure. At 100 °C in rev-vdW-DF2; 125 °C in optB88-vdW the cycles don't settle, but swing, and their mean is given. Such swings need the model's uniform layer, and may not be real. Up to 400 °C the film is etched as RhO2 in only some functionals (375 to 400 °C in RPBE), so that may be their error. At 375 °C that gas's vapour pressure is about 1e-17 Pa in rev-vdW-DF2, 1e-23 Pa in r²SCAN+rVV10, 1e-18 Pa in optB88-vdW and 1e-5 Pa in RPBE. Near or below the simulated amounts of O*, DFT's layers rebuild the face or react, so their saturation is unsure, and a real face may go on reacting.", "rev-vdW-DF2": 350.0, "r²SCAN+rVV10": 350.0, "optB88-vdW": 350.0, "RPBE": 0.0}, {"member": "O3", "note": "With shared crowding, 0 K. The precursor's own deposition leaves 75 K of rev-vdW-DF2's window if its carbon can also become graphite with no barrier. At 275 °C rev-vdW-DF2 favours solid C after Rh(acac)3, by 0.67 eV an atom; and RhO2 after O3, by 0.46 eV an atom. The model keeps such atoms on top, for another dose to remove, so a real film may be less pure, or that solid. The precursor's carbon has no sink in the model's main runs, so any that stays shuts the face, and limits the growth by assumption. A lack of deposition by the precursor alone, or a window's upper end, is therefore no sign that it's stable. In the other limit, if its carbon can also become graphite with no barrier, which may be too easy, the precursor alone first goes on depositing at 225 °C in rev-vdW-DF2. Only bare C atoms and chains become graphite, so any other fragments can jam the face, and delay that by over 100 K. RhO2 leaves as fast as its vapour pressure in the model allows at 350 to 450 °C in RPBE. That rate is an upper bound, and the pressure can be several powers of ten off, so any etching, onset or end of growth there is unsure. Up to 400 °C the film is etched as RhO2 in only some functionals (375 to 400 °C in RPBE), so that may be their error. At 375 °C that gas's vapour pressure is about 1e-17 Pa in rev-vdW-DF2, 1e-23 Pa in r²SCAN+rVV10, 1e-18 Pa in optB88-vdW and 1e-5 Pa in RPBE. Near or below the simulated amounts of O*, DFT's layers rebuild the face or react, so their saturation is unsure, and a real face may go on reacting.", "rev-vdW-DF2": 275.0, "r²SCAN+rVV10": 275.0, "optB88-vdW": 275.0, "RPBE": 0.0}, {"member": "O3 and then H2", "note": "The precursor's own deposition leaves 150 K of rev-vdW-DF2's window if its carbon can also become graphite with no barrier. At 250 °C rev-vdW-DF2 favours solid C after Rh(acac)3, by 0.67 eV an atom; and RhO2 after O3, by 0.48 eV an atom. The model keeps such atoms on top, for another dose to remove, so a real film may be less pure, or that solid. The precursor's carbon has no sink in the model's main runs, so any that stays shuts the face, and limits the growth by assumption. A lack of deposition by the precursor alone, or a window's upper end, is therefore no sign that it's stable. In the other limit, if its carbon can also become graphite with no barrier, which may be too easy, the precursor alone first goes on depositing at 225 °C in rev-vdW-DF2. Only bare C atoms and chains become graphite, so any other fragments can jam the face, and delay that by over 100 K. RhO2 leaves as fast as its vapour pressure in the model allows at 350 to 450 °C in RPBE. That rate is an upper bound, and the pressure can be several powers of ten off, so any etching, onset or end of growth there is unsure. At 100 °C in rev-vdW-DF2; 125 °C in optB88-vdW the cycles don't settle, but swing, and their mean is given. Such swings need the model's uniform layer, and may not be real. Up to 400 °C the film is etched as RhO2 in only some functionals (375 to 400 °C in RPBE), so that may be their error. At 375 °C that gas's vapour pressure is about 1e-17 Pa in rev-vdW-DF2, 1e-23 Pa in r²SCAN+rVV10, 1e-18 Pa in optB88-vdW and 1e-5 Pa in RPBE. Near or below the simulated amounts of O*, DFT's layers rebuild the face or react, so their saturation is unsure, and a real face may go on reacting.", "rev-vdW-DF2": 350.0, "r²SCAN+rVV10": 350.0, "optB88-vdW": 350.0, "RPBE": 0.0}, {"member": "Si2H6", "note": "The precursor's carbon has no sink in the model's main runs, so any that stays shuts the face, and limits the growth by assumption. A lack of deposition by the precursor alone, or a window's upper end, is therefore no sign that it's stable. In the other limit, if its carbon can also become graphite with no barrier, which may be too easy, the precursor alone first goes on depositing at 225 °C in rev-vdW-DF2. Only bare C atoms and chains become graphite, so any other fragments can jam the face, and delay that by over 100 K.", "rev-vdW-DF2": 0.0, "r²SCAN+rVV10": 0.0, "optB88-vdW": 0.0, "RPBE": 0.0}, {"member": "SiH4", "note": "The precursor's carbon has no sink in the model's main runs, so any that stays shuts the face, and limits the growth by assumption. A lack of deposition by the precursor alone, or a window's upper end, is therefore no sign that it's stable. In the other limit, if its carbon can also become graphite with no barrier, which may be too easy, the precursor alone first goes on depositing at 225 °C in rev-vdW-DF2. Only bare C atoms and chains become graphite, so any other fragments can jam the face, and delay that by over 100 K.", "rev-vdW-DF2": 0.0, "r²SCAN+rVV10": 0.0, "optB88-vdW": 0.0, "RPBE": 0.0}], "agreement": {"margin": 25.0, "all methods but RPBE": {"on_each_member's_sign": {"agree": 5, "disagree": 0, "too_close_to_tell": 9}, "on_each_pair's_order": {"agree": 52, "disagree": 2, "too_close_to_tell": 37}}, "all methods": {"on_each_member's_sign": {"agree": 0, "disagree": 0, "too_close_to_tell": 14}, "on_each_pair's_order": {"agree": 0, "disagree": 2, "too_close_to_tell": 89}}, "r²SCAN+rVV10 against rev-vdW-DF2": {"on_each_member's_sign": {"agree": 5, "disagree": 0, "too_close_to_tell": 9}, "on_each_pair's_order": {"agree": 52, "disagree": 1, "too_close_to_tell": 38}, "mean_difference": 7.14, "mean_absolute_difference_as_percent_of_the_mean_size": 19.7, "mean_absolute_difference_in_changes_between_members_as_percent_of_their_mean_size": 26.8}, "optB88-vdW against rev-vdW-DF2": {"on_each_member's_sign": {"agree": 5, "disagree": 0, "too_close_to_tell": 9}, "on_each_pair's_order": {"agree": 53, "disagree": 0, "too_close_to_tell": 38}, "mean_difference": 0.0, "mean_absolute_difference_as_percent_of_the_mean_size": 6.6, "mean_absolute_difference_in_changes_between_members_as_percent_of_their_mean_size": 8.9}, "RPBE against rev-vdW-DF2": {"on_each_member's_sign": {"agree": 0, "disagree": 0, "too_close_to_tell": 14}, "on_each_pair's_order": {"agree": 0, "disagree": 0, "too_close_to_tell": 91}, "mean_difference": -109.0, "mean_absolute_difference_as_percent_of_the_mean_size": 100.0, "mean_absolute_difference_in_changes_between_members_as_percent_of_their_mean_size": 100.0}}}]}